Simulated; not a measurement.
{"formula": "Nb4Mo2C3As3", "space_group": "C2/c", "property": "orbital make-up of the electronic states", "method": {"name": "r²SCAN, with Löwdin's projections of the states", "program": "our DFT code", "known_error": "In our tests on 61 crystals, our DFT code and VASP agreed within 0.05 eV on a centre and 1 point on a share nine times in ten, but another choice of orbitals often changes a share by 10 to 60% of itself, and typically moves a centre by 0.1 eV, or by 0.3 for an early metal's d and 0.7 for a metal's p."}, "notes": ["Our DFT code projects the states on free atoms' orbitals, made orthogonal by Löwdin's method, and our own script averages over energy, so counts and shares are approximate.", "A shell's centre is the mean energy of the middle 80% of its filled states, over all its element's atoms, and its marks are the means around their 10% and 90% points. Its count includes its share of the bonds, so a formally empty shell has one too.", "Energies are from the Fermi level, and states are counted down to −17 eV. A shell may have gaps between its marks, so its centre is a mean and needn't be a level. Weight in a distant band can pull a mark far out, and the centre too.", "Densities of states are of both spins, and are converged to about 5%, except beside narrow peaks and in dips. Those at the Fermi level are averaged over about 0.1 eV, so beside a steep edge they take in its tail.", "The rest of the states lies in shells that aren't named, such as most elements' outer s, or in no orbital, as between the atoms. Most metals' empty p shells aren't projected on, so their neighbours' counts and shares take in part of that weight."], "values": {"filled_shells": {"Nb 4d": {"electrons_per_atom": 4.1, "centre_eV": -3.85, "lower_mark_eV": null, "upper_mark_eV": -0.9}, "Mo 4d": {"electrons_per_atom": 5.1, "centre_eV": -3.65, "lower_mark_eV": null, "upper_mark_eV": -0.6}, "C 2p": {"electrons_per_atom": 3.2, "centre_eV": -5.0, "lower_mark_eV": -6.5, "upper_mark_eV": -3.1}, "As 4s": {"electrons_per_atom": 1.5, "centre_eV": -12.05, "lower_mark_eV": -13.4, "upper_mark_eV": -8.6}, "As 4p": {"electrons_per_atom": 3.5, "centre_eV": -4.19, "lower_mark_eV": -6.6, "upper_mark_eV": -1.6}}, "states_at_the_fermi_level_per_eV_per_atom": 0.49, "mean_states_per_eV_per_atom_in_ranges_from_the_fermi_level": {"−1.5 to 0 eV": 0.34, "−0.3 to 0 eV": 0.47, "0 to 0.3 eV": 0.46, "0 to 1.5 eV": 0.61}, "shares_at_the_fermi_level_percent": {"Nb 4d": 45, "Mo 4d": 38, "As 4p": 8, "C 2p": 4, "As 4s": 1, "the rest": 3}, "states_at_the_fermi_level_per_eV_per_atom_of_its_element": {"Nb 4d": 0.67, "Mo 4d": 1.11, "C 2p": 0.085, "As 4s": 0.02, "As 4p": 0.16}}, "structure": {"cell": {"a": 9.892, "b": 5.712, "c": 12.353, "beta": 105.5}, "sites": [["Nb", "8f", 0.1157, 0.087, 0.0966], ["Nb", "8f", 0.2191, 0.0805, 0.4033], ["Mo", "8f", 0.0528, 0.4181, 0.9146], ["C", "4c", 0.25, 0.25, 0], ["C", "8f", 0.0854, 0.2453, 0.4999], ["As", "4e", 0, 0.899, 0.25], ["As", "8f", 0.1578, 0.4252, 0.2502]], "relaxed_in": "r²SCAN", "starting_structure": "a calculated one from the Open Quantum Materials Database"}, "ground_state": {"method": "r²SCAN", "program": "our DFT code", "energy_above_hull_meV_per_atom": 46, "magnetic_order": "none"}, "notes_on_the_results": {"notes": ["Part of Nb 4d lies far down, among the s bands, which pull its lower mark down to −9.2 eV, so that isn't given as a value.", "Part of Mo 4d lies far down, among the s bands, which pull its lower mark down to −8.2 eV, so that isn't given as a value.", "Within 1.5 eV of the Fermi level the density of states, per eV and atom and averaged over about 0.1 eV, is highest (1.06) at +1.45 eV. Within 1.5 eV of the Fermi level it is lowest (0.24) at −0.75 eV."]}, "run_times": {"this_property": ["Our DFT code, r²SCAN single point with density of states (24 atoms, 8×8×8 k-mesh, 14×14×14 k-mesh for the density of states): 6.5 min on 16 vCPUs (Intel Xeon)."]}}